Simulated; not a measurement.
{"formula": "TeO2", "space_group": "C2/c", "property": "point defect", "of": {"defect": "F on O's site"}, "method": {"name": "HSE06 supercell at one k-point, with the atoms held where r²SCAN+rVV10 left them after a search in PBEsol, and corrected for its size", "program": "VASP 6.6.1, with our DFT code for the band gap and the permittivities, and pydefect 0.10.1 for the correction"}, "notes": ["Charges from +1 to −1 were calculated, in a supercell of 48 atoms whose images lie 9.5 Å apart. There, at one mean-value k-point, away from Γ, VASP relaxed eleven defect structures with PBEsol, and then, with r²SCAN+rVV10, the best at each charge that the defect held. A relaxation stops, often at its first step in the second functional, once it is predicted to gain under 4 meV more in the first or 8 meV in the second, and that gain is counted. One that runs out of steps may have up to 50 meV left. The size correction (after Kumagai and Oba) uses a static permittivity of 5 to 21 by axis.", "Only the nearest neighbours are listed, so longer bonds may be left out.", "The remaining notes are on the crystal's structure and ground state.", "The gap in r²SCAN+rVV10 is typically 20 to 30% too narrow, by our tests."], "caution": "Some of these results are doubtful; see the notes after them.", "structure": {"cell": {"a": 7.236, "b": 4.925, "c": 5.256, "beta": 101}, "sites": [["Te", "4e", 0, 0.1785, 0.25], ["O", "8f", 0.1559, 0.0791, 0.6155]], "relaxed_in": "r²SCAN+rVV10", "starting_structure": "a calculated one from the Alexandria database"}, "values": {"host_band_gap_eV": 3.77, "stable_charges": [1, -1], "transition_levels": [{"charges": "+1/-1", "above_valence_band_eV": 2.68, "below_conduction_band_eV": 1.09}]}, "ground_state": {"method": "r²SCAN+rVV10", "program": "our DFT code", "energy_above_hull_meV_per_atom": 11, "magnetic_order": "none"}, "notes_on_the_results": {"notes": ["VASP then ran HSE06 on three of the defect's structures and on the perfect cell, with the atoms held. Those are the states that were stable in r²SCAN or might become so, and the hybrid hasn't tested any other charge. The valence-band top is the perfect cell's highest level, moved by r²SCAN's step from its k-point to the true top, and the gap of 3.8 eV is HSE06's by our DFT code. These values leave out spin–orbit coupling, which narrows the ground state's gap by 0.05 eV.", "As the Fermi level rises through the gap, the defect's charge goes from +1 to −1. (+1/−1) lies 2.68 eV above the valence-band top and 1.09 eV below the conduction-band bottom. It takes more than one electron at once (negative U), and there the charge 0 lies 0.12 eV higher.", "Counting from the valence-band top, the study from r²SCAN+rVV10's energies, in the same gap, has (+1/−1) at 2.49 eV.", "At a charge of +1, it has 1 Te at 2.00 Å, where O had 2 Te at 1.92 to 2.09 Å (of which 1 Te is now 2.46 Å away). At a charge of −1, it has 2 Te at 2.15 to 2.55 Å and 1 O at 2.56 Å, where O had 3 Te at 1.92 to 2.73 Å and 1 O at 2.61 Å (of which 1 Te is now 2.90 Å away), and lies 0.5 Å off the site, and one Te atom has moved 0.8 Å away from the defect's site.", "HSE06 often makes so wide a gap too narrow, by a few tenths of an eV or, in the widest, by over 2 eV, so levels may lie further from one edge or both than is given, and one just inside the true gap may be missed.", "The remaining notes are on the crystal's structure and ground state.", "The crystal lies 11 meV per atom above another structure of this formula, a measured one (COD 1530871) in space group P4_32_12, whose strongest bonds, judged by their lengths, form a three-dimensional network."], "on_the_method": {"known_error": "Twenty donors' levels were 0.13 eV from measured ones on average, but the eight deeper than 0.1 eV were 0.3 off and the worst 1.2."}}, "run_times": {"this_property": ["Our DFT code, r²SCAN single point, 2 runs (6 atoms): 4 s (128 k-points) and 5 s (400 k-points) on 4 vCPUs (AMD EPYC).", "Our DFT code, r²SCAN single point with band energies, 3 runs (6 atoms, 128 k-points): from 5 s (bands at 58 k-points) to 10 s (bands at 180 k-points) on 4 vCPUs (AMD EPYC), summing to 20 s.", "Our DFT code, HSE06 single point with band energies (6 atoms, 75 k-points, bands at 4 k-points): 20 s on 16 vCPUs (AMD EPYC).", "Our DFT code, r²SCAN single point with band energies (6 atoms, 192 k-points, bands at 4 k-points): 8 s on 4 vCPUs (AMD EPYC).", "Our DFT code, r²SCAN DFPT Γ-point phonons, permittivity and Born charges with their ground state (6 atoms, 128 k-points, further k-points of its own for the field's response): 16 s on 16 vCPUs (AMD EPYC).", "pydefect, finite-size charge corrections, 12 runs: 2 to 3 s each on 4 vCPUs, summing to 31 s.", "Its runs, timed or not, include those on the perfect crystal, and the semilocal search for the defect's structures."]}}